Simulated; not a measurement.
{"material": "amorphous Hf₀.₈Sc₀.₂O₁.₉ on InGaSb₂", "family": "amorphous insulators on silicon, germanium and other cubic channels", "design": {"channel": "InGaSb2", "host": "Hf", "guest": "Sc", "share": 0.2, "nitrogen": 0}, "what": "one cell of amorphous Hf₀.₈Sc₀.₂O₁.₉", "formula": "Hf24Sc6O57", "method": "Quenched from the melt with the learned potential PET-MAD, which also gave the vibrations, and relaxed with its cell in r²SCAN (our DFT code). The gap with vibrations is from one snapshot, so its difference from the gap at rest is noisy. A gap is at Γ. It passes over one filled level for every 20 anions, and up to as many empty ones that are spread over fewer than ten atoms. The optical permittivity is from r²SCAN in VASP.", "check_against_measurements": {"summary": "This method failed its check, against internal photoemission from one group on 12 channels and photoemission from seven groups on silicon. Between channels, a change in the insulator's conduction edge over the channel's valence edge was 0.68 eV off (root mean square), where 0.5 was allowed and predicting no change gives 0.70. A change of insulator was 0.69 eV off for electrons, against 0.64, and 0.87 for holes, against 0.92. Without silica, both were about twice as far off as predicting no change. Against internal photoemission, the conduction edges of insulators other than silica lay 0.5 eV too low on silicon, on average, and 0.5 eV too high on germanium. Barriers for holes were 0.7 eV too high on average, and Al₂O₃'s and HfO₂'s on silicon 0.9 to 2.3 eV too high. Nine of the alloy channels weren't compared, SiGe among them. The channel's gap, which the barrier for electrons subtracts, is unchecked, as are the density, the permittivity and the bonds.", "properties": {}}, "caveats": ["By our own rule, a cell is partly crystallised if its cations' strongest Bragg peak is over half a perfect crystal's. Glassy ones have 0.15 to 0.4 of it, and some lie between.", "The hybrid's gaps of these glasses can miss those of real films by about 2 eV either way. Silica's is 9.9 eV against a measured 8.9 (Afanas'ev and Stesmans, 2000)."], "quench_ps": 13.8, "partly_crystallised": false, "density_g_cm3": 8.113, "optical_permittivity_zz": 4.148, "gap_ev": {"r2scan": 4.562, "hse06": 5.666, "dielectric_dependent_pbe0": 6.342, "dielectric_dependent_pbe0_with_vibrations": 6.053}, "cations": {"Hf": {"anions_around": 6.292, "median_bond_angstrom": 2.113}, "Sc": {"anions_around": 6.0, "median_bond_angstrom": 2.104}}, "largest_force_left_ev_angstrom": 0.033, "structure_from_learned_potential": {"lattice_angstrom": [[10.414, 0.0, 0.0], [0.0, 10.414, 0.0], [0.0, 0.0, 10.414]], "sites_fractional": [["Hf", 0.9277, 0.1478, 0.525], ["O", 0.9072, 0.5663, 0.403], ["Hf", 0.2439, 0.5779, 0.755], ["Hf", 0.5946, 0.1985, 0.7307], ["O", 0.6791, 0.8546, 0.224], ["Hf", 0.0946, 0.3984, 0.0415], ["Sc", 0.105, 0.2809, 0.7309], ["O", 0.6924, 0.3665, 0.0798], ["O", 0.4193, 0.5914, 0.8741], ["Hf", 0.2348, 0.8163, 0.4741], ["Sc", 0.7742, 0.6827, 0.3055], ["O", 0.2672, 0.0212, 0.1102], ["Hf", 0.6544, 0.7654, 0.0353], ["O", 0.7085, 0.5952, 0.9097], ["O", 0.9239, 0.7566, 0.2047], ["O", 0.0847, 0.8571, 0.5941], ["O", 0.9898, 0.383, 0.8787], ["O", 0.3965, 0.7653, 0.3563], ["O", 0.6468, 0.5809, 0.4147], ["Hf", 0.8454, 0.9566, 0.269], ["O", 0.9593, 0.4732, 0.1547], ["Hf", 0.3217, 0.6304, 0.0578], ["O", 0.9383, 0.2931, 0.3918], ["O", 0.5112, 0.2688, 0.2335], ["O", 0.8093, 0.8755, 0.9933], ["Sc", 0.0551, 0.6157, 0.2545], ["Hf", 0.4597, 0.8865, 0.7463], ["O", 0.2461, 0.4016, 0.7089], ["O", 0.2672, 0.2872, 0.0622], ["O", 0.8424, 0.8149, 0.4318], ["O", 0.318, 0.6645, 0.5907], ["Hf", 0.8244, 0.4172, 0.5101], ["O", 0.4829, 0.0407, 0.3642], ["O", 0.6199, 0.3892, 0.7565], ["Sc", 0.8687, 0.3106, 0.216], ["Hf", 0.3354, 0.3548, 0.2352], ["O", 0.7209, 0.1321, 0.8879], ["Hf", 0.4137, 0.9306, 0.2178], ["O", 0.5468, 0.7823, 0.5906], ["O", 0.8319, 0.8204, 0.6826], ["O", 0.2472, 0.9658, 0.3473], ["O", 0.8256, 0.5651, 0.6401], ["O", 0.1921, 0.5432, 0.9416], ["O", 0.6747, 0.6101, 0.1582], ["O", 0.0002, 0.0422, 0.3744], ["Hf", 0.4728, 0.6408, 0.4734], ["Hf", 0.3275, 0.1136, 0.4857], ["O", 0.7631, 0.0452, 0.4366], ["Sc", 0.7048, 0.8855, 0.5505], ["O", 0.3253, 0.9513, 0.5942], ["O", 0.5882, 0.841, 0.8736], ["O", 0.7332, 0.2422, 0.5728], ["O", 0.4424, 0.0742, 0.7972], ["O", 0.4271, 0.4794, 0.3616], ["O", 0.4992, 0.2661, 0.9339], ["O", 0.5007, 0.0445, 0.0773], ["Hf", 0.3474, 0.135, 0.9633], ["O", 0.9576, 0.6558, 0.9515], ["O", 0.2453, 0.2218, 0.3391], ["Hf", 0.8179, 0.9638, 0.8155], ["O", 0.7679, 0.1288, 0.195], ["O", 0.943, 0.0741, 0.706], ["O", 0.1707, 0.7414, 0.1226], ["Sc", 0.6206, 0.1809, 0.4082], ["O", 0.0175, 0.9143, 0.8655], ["O", 0.2107, 0.5025, 0.1894], ["O", 0.1092, 0.6864, 0.4226], ["O", 0.282, 0.8494, 0.8162], ["Hf", 0.1456, 0.9783, 0.7362], ["Hf", 0.9548, 0.7033, 0.5623], ["O", 0.1535, 0.139, 0.5896], ["O", 0.0551, 0.6141, 0.7125], ["Hf", 0.595, 0.4598, 0.2448], ["Hf", 0.5651, 0.4647, 0.9195], ["Hf", 0.1237, 0.091, 0.2285], ["O", 0.4498, 0.4854, 0.1033], ["Hf", 0.0113, 0.8169, 0.0317], ["O", 0.1885, 0.1387, 0.8503], ["O", 0.9938, 0.9828, 0.1394], ["O", 0.4539, 0.7746, 0.0962], ["O", 0.033, 0.2369, 0.1386], ["Hf", 0.6394, 0.1785, 0.0572], ["O", 0.7153, 0.3521, 0.3479], ["O", 0.6573, 0.0095, 0.6851], ["O", 0.9588, 0.331, 0.621], ["Hf", 0.8875, 0.5434, 0.826], ["O", 0.4805, 0.2044, 0.5583]]}, "structure_after_r2scan": {"lattice_angstrom": [[10.321, 0.217, 0.075], [0.217, 10.505, 0.109], [0.075, 0.109, 10.324]], "sites_fractional": [["Hf", 0.9218, 0.1484, 0.5243], ["O", 0.9117, 0.5673, 0.4047], ["Hf", 0.2415, 0.5627, 0.7533], ["Hf", 0.5887, 0.2027, 0.7285], ["O", 0.6639, 0.8585, 0.229], ["Hf", 0.0993, 0.3986, 0.0443], ["Sc", 0.0968, 0.2768, 0.7343], ["O", 0.6915, 0.3683, 0.0715], ["O", 0.4156, 0.5937, 0.866], ["Hf", 0.2359, 0.8154, 0.4766], ["Sc", 0.7696, 0.6836, 0.3114], ["O", 0.2784, 0.0177, 0.113], ["Hf", 0.6585, 0.7651, 0.0339], ["O", 0.7014, 0.5942, 0.9084], ["O", 0.9161, 0.7549, 0.2031], ["O", 0.0874, 0.853, 0.6015], ["O", 0.9922, 0.3858, 0.8831], ["O", 0.4074, 0.7619, 0.3599], ["O", 0.6533, 0.5694, 0.4226], ["Hf", 0.846, 0.956, 0.2657], ["O", 0.9592, 0.4719, 0.1568], ["Hf", 0.3225, 0.635, 0.0514], ["O", 0.9404, 0.2951, 0.3938], ["O", 0.5167, 0.269, 0.2306], ["O", 0.8053, 0.8881, 0.0055], ["Sc", 0.0535, 0.6123, 0.2582], ["Hf", 0.4608, 0.8889, 0.7498], ["O", 0.2462, 0.3875, 0.7143], ["O", 0.2753, 0.2884, 0.0651], ["O", 0.8386, 0.8154, 0.4296], ["O", 0.3162, 0.6579, 0.5926], ["Hf", 0.8184, 0.4223, 0.5101], ["O", 0.4898, 0.039, 0.3705], ["O", 0.6149, 0.3948, 0.7446], ["Sc", 0.8717, 0.308, 0.2143], ["Hf", 0.3377, 0.3544, 0.2396], ["O", 0.7201, 0.1355, 0.8807], ["Hf", 0.4348, 0.9275, 0.2221], ["O", 0.5461, 0.7803, 0.5931], ["O", 0.8309, 0.8239, 0.6795], ["O", 0.2555, 0.965, 0.3509], ["O", 0.8239, 0.5707, 0.6394], ["O", 0.1901, 0.5456, 0.9426], ["O", 0.6791, 0.612, 0.1627], ["O", 0.9984, 0.0387, 0.3736], ["Hf", 0.4778, 0.6356, 0.4817], ["Hf", 0.3274, 0.1107, 0.4876], ["O", 0.763, 0.0473, 0.4336], ["Sc", 0.6986, 0.8908, 0.5473], ["O", 0.3248, 0.9476, 0.5983], ["O", 0.6065, 0.8477, 0.8666], ["O", 0.7295, 0.2434, 0.5692], ["O", 0.4409, 0.0762, 0.7961], ["O", 0.4296, 0.4806, 0.3612], ["O", 0.4983, 0.2675, 0.9256], ["O", 0.5104, 0.0458, 0.0765], ["Hf", 0.3467, 0.1334, 0.9639], ["O", 0.9439, 0.6626, 0.9468], ["O", 0.2466, 0.2195, 0.3384], ["Hf", 0.8106, 0.9623, 0.8158], ["O", 0.7731, 0.1296, 0.1891], ["O", 0.938, 0.0742, 0.7065], ["O", 0.1671, 0.7376, 0.121], ["Sc", 0.6182, 0.1844, 0.4072], ["O", 0.0113, 0.9107, 0.8633], ["O", 0.2104, 0.5012, 0.1903], ["O", 0.109, 0.6968, 0.4181], ["O", 0.2867, 0.86, 0.8308], ["Hf", 0.1427, 0.9788, 0.7389], ["Hf", 0.9549, 0.7064, 0.5629], ["O", 0.1495, 0.1371, 0.591], ["O", 0.0545, 0.6084, 0.7111], ["Hf", 0.5961, 0.4619, 0.2405], ["Hf", 0.5642, 0.464, 0.913], ["Hf", 0.1278, 0.084, 0.229], ["O", 0.4506, 0.4879, 0.0993], ["Hf", 0.0076, 0.8143, 0.0306], ["O", 0.1824, 0.135, 0.8566], ["O", 0.0029, 0.9768, 0.1409], ["O", 0.4582, 0.7732, 0.089], ["O", 0.0389, 0.2339, 0.1366], ["Hf", 0.6405, 0.1816, 0.0543], ["O", 0.7168, 0.3504, 0.3436], ["O", 0.652, 0.0152, 0.679], ["O", 0.9487, 0.3316, 0.6265], ["Hf", 0.8854, 0.5448, 0.8255], ["O", 0.4736, 0.2082, 0.5553]]}, "run_times": ["r²SCAN and HSE06 on the channel's crystal in our DFT code (8 atoms): 296 s on 16 vCPUs (Intel Xeon).", "melt, quench and vibrations of the glass with PET-MAD, 6 runs (87 atoms): 2,039 to 2,196 s each on 4 vCPUs (AMD EPYC).", "r²SCAN relaxation of the glass in our DFT code, 6 runs (87 atoms): 123 to 295 s each on 16 vCPUs (AMD EPYC, Intel Xeon).", "levels of the glass in our DFT code, once with HSE06 and twice with dielectric-dependent PBE0, 6 runs (87 atoms): 292 to 955 s each on 16 vCPUs (AMD EPYC, Intel Xeon).", "melt and quench of the insulator on the channel with PET-MAD, 10 runs (274 atoms): 1,063 to 1,516 s each on 16 vCPUs (AMD EPYC, Intel Xeon).", "r²SCAN relaxation of the stack in our DFT code, 10 runs (274 atoms): 603 to 1,373 s each on 16 vCPUs (AMD EPYC, Intel Xeon)."]}